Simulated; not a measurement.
{"formula": "Ca3Au2Ge4", "space_group": "C2/m", "property": "optical response and colour of a metal", "method": {"name": "r²SCAN", "program": "dft", "known_error": "In our tests on 21 metals, its reflectance near 633 nm missed the measured one by 4 percentage points in the median, but by 19 to 28 in copper, TiN and AuAl₂, and in an earlier test by 38 in VN."}, "notes": ["The spectrum is that of independent particles, without local fields or spin–orbit coupling. The free electrons' damping isn't calculated, but taken as 0.1 eV. The transitions between bands are smeared by 0.1 eV, and their lifetimes, which would smooth peaks and dips, are left out.", "A reflectance is a flat surface's at normal incidence, and the colour is that of its mirror reflection in daylight. They and ε are means over polarisations. The film is free-standing and has that mean ε, and the sunlight is AM1.5G. The sphere is far smaller than the wavelength, and a value for a range is a mean over photon energy.", "r²SCAN puts the filled d bands of Au too high, so any transitions from them begin too low, in a true metal by some tenths of an eV.", "The lowest plasmon is taken as the first energy at which ε₁ rises through zero with an ε₂ under 2, or under 5 if that zero is sharp. The strongest peak of energy loss can lie far higher. Over 8 eV ε₁ often grazes zero, so the plasmon can be many eV wide, and another zero could have counted. Its energy hasn't been tested against measurement."], "structure": {"cell": {"a": 11.35, "b": 4.304, "c": 8.574, "beta": 101.13}, "sites": [["Ca", "2a", 0, 0, 0], ["Ca", "4i", 0.3333, 0, 0.3335], ["Au", "4i", 0.3912, 0, 0.7198], ["Ge", "4i", 0.0535, 0, 0.3908], ["Ge", "4i", 0.2805, 0, 0.9435]], "relaxed_in": "r²SCAN", "starting_structure": "a calculated one from the Alexandria database"}, "values": {"unscreened_plasma_energy_of_free_electrons_eV": 3.39, "least_unscreened_plasma_energy_over_polarisations_eV": 2.29, "polarisation_of_plasmon_and_onset": "in the direction in which the crystal conducts best", "lowest_plasmon_eV": 13.09, "interband_onset_eV": null, "reflectance_percent": {"450 nm": 43, "550 nm": 42, "633 nm": 45, "650 nm": 45}, "permittivity_at_633_nm": {"ε1": 3.6, "ε2": 16}, "interband_ε2": {"0.5 eV": 23, "0.75 eV": 32, "1 eV": 28, "1.25 eV": 17, "1.5 eV": 13, "2 eV": 16, "3 eV": 11, "5 eV": 6.3}, "colour_CIELAB": {"L*": 72, "a*": 1, "b*": 0, "C*": 1}, "sunlight_absorbed_by_an_opaque_piece_percent": 52, "daylight_through_a_10_nm_film_percent": 31, "width_of_hyperbolic_range_eV": 0.0, "absorption_of_a_small_sphere_in_water_um2_per_um3": {"400 to 700 nm": 15, "700 to 1350 nm": 7.4}, "mean_interband_ε2_from_800_to_2500_nm": 23}, "ground_state": {"method": "r²SCAN", "program": "dft", "energy_above_hull_meV_per_atom": 30, "magnetic_order": "none"}, "notes_on_the_results": {"notes": ["The free electrons' plasma energy is 3.39 eV (4.4 along b, 3.2 at 39° from c and 2.3 at 50° from a). The plasmon is given for light polarised in the direction in which the crystal conducts best. That polarisation's ε₁ first rises through zero at 0.77 eV, but with an ε₂ of 31 that is too damped to count as a plasmon. The lowest zero that is sharp, or has little loss, is the plasmon at 13.09 eV.", "Up to 8 eV, the mean ε₂ of the transitions between bands has a local peak of 33 at 0.7 eV. For light polarised in the direction in which the crystal conducts best, the ε₂ of the transitions between bands is already over 1 at 0.3 eV, the lowest energy that is looked at, so no onset is given. A clear window, in which it stays under 1 just above the plasmon, is looked for only where the plasmon lies under 5 eV.", "At 633 nm, by axis, ε is −2.5 + 20i along b, 4.1 + 7.0i at 44° from a and 9.3 + 20i at 33° from c. Depending on the polarisation, the reflectance runs from 29 to 56%, a contrast of 27 points.", "The absorption of a small sphere of it in water has no strong, clear peak between 0.5 and 5 eV, but rises to 73 μm² per μm³ by 5 eV. The sphere's plasmon needs ε₁ near −3.5 and a small ε₂.", "From 1.82 eV to 6.57 eV, ε₁ is negative for one polarisation and positive for another, and that is the widest of several such stretches. But to count as hyperbolic it has to be larger in size than ε₂ in both, and no such range is 0.05 eV wide. Within that stretch it comes nearest at 4.57 eV, where ε is −4.3 + 7.4i at 29° from c and 4.3 + 7.2i at 40° from a."]}, "run_times": {"this_property": ["r²SCAN single point with independent-particle optics (9 atoms, 300 k-points, 136 bands, k·p interpolation between the k-points): 2.6 min on 4 vCPUs (AMD EPYC)."]}}